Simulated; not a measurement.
{"formula": "Li6Nb2O7", "space_group": "P-1", "property": "Seebeck coefficient against doping and temperature", "of": {"carriers": "electrons"}, "method": {"name": "Boltzmann equation at a constant relaxation time, on r²SCAN's bands with spin–orbit coupling", "program": "The DFT code and BoltzTraP2 26.3.1", "known_error": "In our tests on 18 doped crystals with gaps under 1 eV in r²SCAN, it missed 76 measured coefficients by 24 μV/K in the median, and nine in ten by under 100."}, "notes": ["BoltzTraP2 interpolated the bands from 670 k-points that symmetry leaves distinct, and misses further points near the edges by about 1 meV.", "Each mass is that of one parabolic band with as many electrons and the same conductivity or Seebeck coefficient. Those are of the electrons alone, and count the undoped crystal's own among them.", "The values without an axis are for grains of all orientations side by side. In so low a symmetry the axes are the conductivity's principal ones, which are found anew at each doping and temperature.", "While one sign of carrier conducts, the coefficient depends on how the relaxation time changes with energy, and not on its length. The second set of values has scattering in proportion to the density of states, which in doped crystals missed measurements by more, nearly always falling short, and sometimes had the wrong sign.", "The highest power factor is sought among the dopings of 10¹⁷ to 10²¹ per cm³ that give the coefficient the carriers' own sign, and leave the Fermi level within 0.5 eV of the gap.", "Doping only moves the Fermi level in the static crystal's bands, which is crude at 10²¹ per cm³. Phonon drag and polarons are left out, and whether the crystal can be so doped or so heated isn't calculated."], "caution": "Some of these results are doubtful; see the notes after them.", "values": {"net_doping_per_cm3": [1e+18, 1e+19, 1e+20, 1e+21], "seebeck_coefficient_microvolt_per_K": {"300 K": [-499, -304, -130, -46], "600 K": [-16, -299, -214, -88], "900 K": [53, -4, -219, -121]}, "seebeck_coefficient_with_scattering_by_density_of_states_microvolt_per_K": {"300 K": [-441, -248, -85, 17], "600 K": [-302, -310, -148, -2], "900 K": [-155, -176, -179, -31]}, "seebeck_coefficient_by_axis_microvolt_per_K": {"best conducting": {"300 K": [-500, -305, -132, -44], "600 K": [232, -309, -214, -87], "900 K": [233, 177, -225, -122]}, "second": {"300 K": [-496, -301, -128, -59], "600 K": [-422, -240, -219, -107], "900 K": [-350, -327, -198, -137]}, "third": {"300 K": [-499, -304, -130, -31], "600 K": [-318, -358, -206, -59], "900 K": [-206, -230, -237, -87]}}, "conductivity_over_relaxation_time_1e18_per_ohm_m_s": {"300 K": [0.026, 0.26, 2.5, 17], "600 K": [0.16, 0.28, 2.2, 16], "900 K": [1.0, 1.0, 2.0, 13]}, "conductivity_over_relaxation_time_by_axis_1e18_per_ohm_m_s": {"best conducting": {"300 K": [0.039, 0.39, 3.7, 26], "600 K": [0.28, 0.4, 3.3, 23], "900 K": [2.0, 1.9, 3.0, 20]}, "second": {"300 K": [0.022, 0.22, 2.0, 15], "600 K": [0.12, 0.25, 1.8, 14], "900 K": [0.65, 0.75, 1.9, 13]}, "third": {"300 K": [0.018, 0.18, 1.7, 11], "600 K": [0.074, 0.18, 1.5, 9.0], "900 K": [0.41, 0.45, 1.2, 7.3]}}, "undoped_seebeck_coefficient_microvolt_per_K": {"300 K": 42, "600 K": 50, "900 K": 59}, "undoped_seebeck_coefficient_with_scattering_by_density_of_states_microvolt_per_K": {"300 K": -596, "600 K": -284, "900 K": -152}, "undoped_seebeck_coefficient_by_axis_microvolt_per_K": {"best conducting": {"300 K": 461, "600 K": 300, "900 K": 239}, "second": {"300 K": -769, "600 K": -448, "900 K": -352}, "third": {"300 K": -510, "600 K": -290, "900 K": -203}}, "undoped_conductivity_over_relaxation_time_1e18_per_ohm_m_s": {"300 K": 0.00094, "600 K": 0.16, "900 K": 1.0}, "undoped_conductivity_over_relaxation_time_by_axis_1e18_per_ohm_m_s": {"best conducting": {"300 K": 0.0018, "600 K": 0.3, "900 K": 2.1}, "second": {"300 K": 0.00063, "600 K": 0.1, "900 K": 0.64}, "third": {"300 K": 0.00043, "600 K": 0.068, "900 K": 0.4}}, "undoped_carriers_of_each_sign_per_cm3": {"300 K": 1.8e+16, "600 K": 3.5e+18, "900 K": 2.7e+19}, "fermi_level_above_the_conduction_band_bottom_eV": {"300 K": [-0.09, -0.02, 0.06, 0.26], "600 K": [-0.16, -0.11, 0.02, 0.23], "900 K": [-0.15, -0.14, -0.04, 0.2]}, "conductivity_mass_in_electron_masses": {"300 K": [1.1, 1.1, 1.1, 1.7], "600 K": [1.2, 1.2, 1.3, 1.8], "900 K": [1.5, 1.5, 1.6, 2.1]}, "seebeck_mass_in_electron_masses": {"300 K": [1.0, 1.1, 1.1, 1.5], "600 K": [1.1, 1.1, 1.2, 1.5], "900 K": [1.3, 1.3, 1.3, 1.5]}, "highest_power_factor_over_relaxation_time_1e10_W_per_m_K2_s": {"300 K": 4.2, "600 K": 12, "900 K": 20}, "doping_at_that_power_factor_per_cm3": {"300 K": 1e+20, "600 K": 6e+20, "900 K": 7e+20}, "seebeck_coefficient_at_that_power_factor_microvolt_per_K": {"300 K": -133, "600 K": -109, "900 K": -139}, "gap_of_these_bands_eV": 0.43}, "structure": {"cell": {"a": 5.154, "b": 5.253, "c": 5.937, "alpha": 85.35, "beta": 70.21, "gamma": 76.77}, "sites": [["Li", "2i", 0.2507, 0.5789, 0.4518], ["Li", "2i", 0.2565, 0.1155, 0.1548], ["Li", "2i", 0.3135, 0.1348, 0.688], ["Nb", "2i", 0.2732, 0.6286, 0.9397], ["O", "1a", 0, 0, 0], ["O", "2i", 0.0015, 0.4837, 0.2298], ["O", "2i", 0.4698, 0.7561, 0.1458], ["O", "2i", 0.4877, 0.7522, 0.6389]], "relaxed_in": "r²SCAN", "starting_structure": "a calculated one from the Open Quantum Materials Database"}, "ground_state": {"method": "r²SCAN", "program": "dft", "energy_above_hull_meV_per_atom": 66, "magnetic_order": "none"}, "notes_on_the_results": {"notes": ["The undoped crystal's own electrons and holes change the coefficient by 10 μV/K or more up to 10¹⁹ per cm³ at 600 K and up to 10²⁰ at 900 K, and the second set's often at heavier doping and lower temperature too. Those values, of which some even have their sign reversed, hang on the gap, and on giving electrons and holes the same relaxation time. r²SCAN usually makes a gap too narrow. HSE06 gives these bands a gap of 1.28 eV.", "The bands have a gap of 0.43 eV, against a gap of 0.43 eV without spin–orbit coupling.", "Within 0.3 eV of their bottom, the conduction bands have minima at the zone-boundary point k = (0.5, 0, 0) (one valley) and at the zone-boundary point k = (0, 0.5, 0) (one valley, 0.26 eV higher). Here k is in the reciprocal axes of the conventional cell. Valleys with a barrier of under 15 meV between them count as one.", "The undoped values hang on the gap, and the coefficient above all on the assumption that electrons and holes have the same relaxation time. At 300, 600 and 900 K the two sets disagree even in its sign, so the bands alone don't settle it. At 300 K they hold only for a perfect crystal, since a real one's defects can outnumber so few carriers.", "The remaining notes are on the crystal's structure and ground state.", "In r²SCAN, a gap as narrow as this crystal's is often half the real one, or less."]}, "run_times": {"this_property": ["r²SCAN+SOC single point with band energies, 3 runs (15 atoms, 140 k-points): from 29 s (bands at 141 k-points) to 50 s (bands at 304 k-points) on 16 vCPUs (AMD EPYC), summing to 1.8 min.", "BoltzTraP2, band interpolation and Boltzmann transport (15 atoms, 3 bands, 670 irreducible k-points): 8 s on 4 vCPUs (AMD EPYC).", "BoltzTraP2, band interpolation and search for valleys (15 atoms, 3 bands, 670 irreducible k-points): 5 s on 4 vCPUs (AMD EPYC).", "Together these used 30 vCPU-minutes."]}}